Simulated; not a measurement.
{"formula": "TlGaI4", "space_group": "P2_1/c", "property": "refractive index and optical absorption", "method": {"name": "r²SCAN+rVV10 by independent particles, moved to HSE06's gap, without excitons, local fields, phonons or spin–orbit coupling", "program": "dft", "known_error": "In our tests on 54 crystals with direct gaps over 1.2 eV, it missed the refractive index measured below the gap by 3% on average, while Abbe numbers were about a quarter too high, and absorption near the edge was often only half the measured."}, "notes": ["If p, d or f levels of Tl and I form a band edge, spin–orbit coupling mixes them, which can brighten a weak or forbidden transition, though not one that parity forbids.", "The onsets share the error of HSE06's gap. In our tests on ten halides of Tl or Pb, HSE06 without spin–orbit coupling missed the measured gap by 0.3 eV on average, either way.", "In our tests on five halides of Tl or Pb, HSE06's gap with the coupling was 0.4 to 1.0 eV narrower than the measured one.", "Coordinates of k are in the reciprocal axes of the conventional cell.", "The remaining notes are on the crystal's structure and ground state.", "Without spin–orbit coupling, the gap in r²SCAN+rVV10 of a halide of Tl or Pb is typically about 10% too narrow.", "With spin–orbit coupling a gap in r²SCAN+rVV10 is usually too narrow, so it needn't be nearer the real one than the gap without."], "caution": "Some of these results are doubtful; see the notes after them.", "values": {"refractive_index_at_long_wavelengths": 2.16, "electronic_permittivity": 4.67, "refractive_index_at_589_nm": 2.26, "refractive_index_at_589_nm_by_polarisation": {"at 42° from c": 2.25, "along b": 2.26, "at 35° from a": 2.28}, "birefringence_at_long_wavelengths": 0.018, "birefringence_at_589_nm": 0.022, "abbe_number": 15, "onset_of_direct_absorption_at_1_per_μm_eV": 3.55, "onset_above_band_gap_eV": 0.13, "onset_of_direct_absorption_at_10_per_μm_eV": 3.86, "direct_absorption_at_589_nm_per_μm": 0, "efficiency_of_an_ideal_solar_cell_0.5_μm_thick_by_direct_absorption_percent": 1.1}, "structure": {"cell": {"a": 7.943, "b": 7.779, "c": 15.937, "beta": 96.55}, "sites": [["Tl", "4e", 0.2416, 0.009, 0.1402], ["Ga", "4e", 0.2575, 0.14, 0.8608], ["I", "4e", 0.0786, 0.2311, 0.4696], ["I", "4e", 0.073, 0.1023, 0.7189], ["I", "4e", 0.3621, 0.657, 0.4131], ["I", "4e", 0.4953, 0.1462, 0.3389]], "relaxed_in": "r²SCAN+rVV10", "starting_structure": "a calculated one from the Materials Project"}, "ground_state": {"method": "r²SCAN+rVV10", "program": "dft", "energy_above_hull_meV_per_atom": 0, "magnetic_order": "none"}, "notes_on_the_results": {"notes": ["Every transition is moved up by 0.59 eV, which makes the least direct gap 3.46 eV, as in HSE06. The band gap in HSE06 is 3.42 eV, and without phonons nothing is absorbed between the two.", "The transition across r²SCAN+rVV10's least direct gap, at a point near k = (0.37, 0, −0.06), is weak: its Kane energy 2|p|²/m is 0.11 eV, as a mean over polarisations. The first transition at that point whose mean Kane energy is 1 eV or more lies 0.46 eV higher.", "The polarisations' onsets lie close together: their spread, from where one reaches 1 per μm to where all do, is 0.06 eV.", "Up to 10 eV, the mean ε₂, smoothed by 0.1 eV, has peaks of 2.8 at 4.3 eV, 8.9 at 6.0 eV and 4.9 at 9.2 eV.", "Spin–orbit coupling, which is left out, narrows the least direct gap by 0.19 eV, and may move the onsets by as much.", "The remaining notes are on the crystal's structure and ground state.", "Learned potentials relaxed some other structures of this formula and put them higher, and DFT didn't calculate them, so one may still be lower.", "The ground state's band edges weren't searched for again with spin–orbit coupling, so its gap with that may be too wide."]}, "run_times": {"this_property": ["HSE06 single point with band energies (24 atoms, 8 k-points, bands at 7 k-points): 54 s on 32 vCPUs (AMD EPYC).", "r²SCAN+rVV10 single point with independent-particle optics (24 atoms, 18 k-points, 350 bands, k·p interpolation between the k-points): 74 s on 16 vCPUs (AMD EPYC).", "r²SCAN+rVV10 single point with independent-particle optics (24 atoms, 18 k-points, 1 k-point for the optics, 63 empty bands): 44 s on 16 vCPUs (AMD EPYC).", "Together these used 60 vCPU-minutes."]}}